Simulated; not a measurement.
{"formula": "MnPd3Au6", "space_group": "P-1", "property": "relaxed structure and formation energy", "method": {"name": "r²SCAN", "program": "dft", "known_error": "On magnetic metals in our tests, it missed measured formation enthalpies by 0.08 eV per atom and volumes by 2% on average. Its competing phases and elements may have used any of our builds. Put on one zero, their energies agreed within 0.13 meV per atom in nine of ten, but about one magnetic run in fifty ended in another state."}, "notes": ["A learned potential took the relaxation's first steps, and DFT finished it. No distortion of lower symmetry was looked for, except any that an order of spins or orbitals brings, so the crystal may be unstable against one.", "The values with spin–orbit coupling rest on a further run, with no atom moved and the spins started along c. All the others leave it out.", "The hull is built from a list of measured and predicted phases of these elements, in the same method. Most of those were relaxed by a learned potential and then loosely by DFT, which in a few left the potential's cell as it was.", "In our tests the cohesive energies of 22 transition metals missed by 0.4 eV per atom on average, and a compound carries its elements' errors in proportion.", "The states at the Fermi level are averaged over about 0.1 eV.", "A label such as Pd1 counts that element's sites, in the structure's order.", "The formation energy is relative to antiferromagnetic δ-Mn (lower in r²SCAN than its usual form), fcc Pd (ferromagnetic in r²SCAN, unlike the real metal; the moments lower that metal by about 10 meV per Pd atom) and fcc Au.", "Our list of phases has no other structure of this formula, so none was compared.", "r²SCAN can give a metal moments that are too large, or that the real one lacks, and can choose the wrong order."], "values": {"formation_energy_eV_per_atom": -0.182, "energy_above_hull_meV_per_atom": 33, "cohesive_energy_eV_per_atom": 3.79, "band_gap_eV": 0.0, "states_at_fermi_level_per_eV_per_atom": 0.3, "unenhanced_sommerfeld_coefficient_mJ_per_K2_per_mol_of_atoms": 0.72, "density_g_per_cm3": 15.68, "volume_Å3_per_atom": 16.47, "magnetic_order": "antiferromagnetic", "kind_of_order_is_decided_in_this_method": true, "net_moment_μB_per_formula_unit": 0.0, "formation_energy_with_spin_orbit_eV_per_atom": -0.191, "band_gap_with_spin_orbit_eV": 0.0, "states_at_fermi_level_with_spin_orbit_per_eV_per_atom": 0.31, "dimensions_of_bonding": 3, "is_polar": false, "nearest_neighbours_Å": {"Pd–Au": 2.79, "Mn–Pd": 2.8, "Au–Au": 2.82}, "neighbours": {"Mn": "2 Pd at 2.80 and 2.81 Å, 9 Au at 2.81 to 2.87 Å and 1 Mn at 3.03 Å [cuboctahedron]", "Pd1": "9 Au at 2.79 to 2.91 Å, 1 Mn at 2.80 Å and 2 Pd at 2.90 and 2.94 Å [cuboctahedron]", "Pd2": "8 Au at 2.79 to 2.86 Å, 1 Mn at 2.81 Å and 3 Pd (1 at 2.89, 1 at 2.91 and 1 at 2.94 Å) [cuboctahedron]", "Pd3": "10 Au at 2.80 to 2.94 Å and 2 Pd at 2.89 and 2.91 Å [cuboctahedron]", "Au1": "4 Pd at 2.80 to 2.87 Å, 1 Mn at 2.81 Å and 7 Au at 2.85 to 2.95 Å [cuboctahedron]", "Au2": "5 Pd at 2.82 to 2.86 Å, 6 Au at 2.84 to 2.94 Å and 1 Mn at 2.84 Å [cuboctahedron]", "Au3": "8 Au at 2.84 to 2.87 Å, 3 Pd (1 at 2.87, 1 at 2.88 and 1 at 2.94 Å) and 1 Mn at 2.87 Å [cuboctahedron]", "Au4": "7 Pd at 2.80 to 2.88 Å and 5 Au at 2.85 to 2.93 Å [cuboctahedron]", "Au5 and Au6": "4 Pd at 2.79 to 2.91 Å, 5 Au at 2.82 to 2.94 Å and 3 Mn at 2.82 to 2.84 Å [cuboctahedron]"}, "lowest_mixture_of_other_formulas": [{"formula": "Pd3Au8", "space_group": "C2/m", "share_of_atoms": 0.508, "formation_energy_eV_per_atom": -0.099, "structure_is_from": "Alexandria"}, {"formula": "Mn2Pd3Au3", "space_group": "Cmmm", "share_of_atoms": 0.308, "formation_energy_eV_per_atom": -0.396, "structure_is_from": "our own calculations"}, {"formula": "MnPd2Au5", "space_group": "Pbam", "share_of_atoms": 0.185, "formation_energy_eV_per_atom": -0.232, "structure_is_from": "OQMD"}], "energy_above_that_mixture_meV_per_atom": 33}, "structure": {"cell": {"a": 4.915, "b": 7.526, "c": 9.871, "alpha": 109.31, "beta": 98.38, "gamma": 101.03}, "sites": [["Mn", "2i", 0.2404, 0.3449, 0.3967], ["Pd", "2i", 0.2473, 0.1528, 0.5962], ["Pd", "2i", 0.2495, 0.5464, 0.2029], ["Pd", "2i", 0.248, 0.7485, 0.9993], ["Au", "2i", 0.25, 0.1523, 0.1015], ["Au", "2i", 0.249, 0.9465, 0.3007], ["Au", "2i", 0.2508, 0.9505, 0.7986], ["Au", "2i", 0.2502, 0.3541, 0.9008], ["Au", "2i", 0.2534, 0.5463, 0.6959], ["Au", "2i", 0.2558, 0.7447, 0.4981]], "relaxed_in": "r²SCAN", "before_relaxation": {"source": "a calculated one from the Alexandria database", "space_group": "P-1", "cell": {"a": 4.958, "b": 7.595, "c": 9.943, "alpha": 109.14, "beta": 98.52, "gamma": 101.23}, "sites": [["Mn", "2i", 0.237, 0.3438, 0.3963], ["Pd", "2i", 0.246, 0.1527, 0.5957], ["Pd", "2i", 0.247, 0.5453, 0.2027], ["Pd", "2i", 0.2485, 0.7485, 0.9995], ["Au", "2i", 0.2497, 0.1523, 0.1016], ["Au", "2i", 0.2499, 0.9463, 0.3012], ["Au", "2i", 0.2505, 0.9501, 0.7983], ["Au", "2i", 0.2507, 0.3541, 0.9001], ["Au", "2i", 0.256, 0.5461, 0.6943], ["Au", "2i", 0.2577, 0.743, 0.4979]]}}, "run_times": {"relaxation_and_ground_state": ["The learned potential PET-OMat, first guess at the structure, which DFT may not use (20 atoms): 11 s on 4 vCPUs (AMD EPYC).", "r²SCAN single point, 26 runs (spin-polarised): from 34 s (20 atoms, 36 k-points) to 6.1 min (80 atoms, 48 k-points, light settings) on 16 vCPUs (Intel Xeon), summing to 56 min.", "r²SCAN relaxation, 3 runs (spin-polarised, 4 steps): from 94 s (20 atoms, 140 k-points) to 5.2 min (40 atoms, 150 k-points) on 16 vCPUs (Intel Xeon), summing to 8.8 min.", "r²SCAN single point with band energies (40 atoms, 150 k-points, bands at 202 k-points, spin-polarised): 7.0 min on 16 vCPUs (Intel Xeon).", "r²SCAN single point with density of states (40 atoms, 36 k-points, 288-point k-mesh for the density of states, spin-polarised): 3.2 min on 16 vCPUs (Intel Xeon).", "r²SCAN+SOC single point with density of states (40 atoms, 36 k-points, 288-point k-mesh for the density of states): 17 min on 16 vCPUs (Intel Xeon).", "Together these used 25 vCPU-hours."]}}